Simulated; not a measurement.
{"formula": "Au6Zn12Sn", "space_group": "R-3m", "property": "optical response and colour of a metal", "method": {"name": "r²SCAN", "program": "dft", "known_error": "In our tests on 21 metals, its reflectance near 633 nm missed the measured one by 4 percentage points in the median, but by 19 to 28 in copper, TiN and AuAl₂, and in an earlier test by 38 in VN."}, "notes": ["The spectrum is that of independent particles, without local fields or spin–orbit coupling. The free electrons' damping isn't calculated, but taken as 0.1 eV. The transitions between bands are smeared by 0.1 eV, and their lifetimes, which would smooth peaks and dips, are left out.", "A reflectance is a flat surface's at normal incidence, and the colour is that of its mirror reflection in daylight. They and ε are means over polarisations. The film is free-standing and has that mean ε, and the sunlight is AM1.5G. The sphere is far smaller than the wavelength, and a value for a range is a mean over photon energy.", "r²SCAN puts the filled d bands of Au too high, so any transitions from them begin too low, in a true metal by some tenths of an eV.", "The lowest plasmon is taken as the first energy at which ε₁ rises through zero with an ε₂ under 2, or under 5 if that zero is sharp. The strongest peak of energy loss can lie far higher. Over 8 eV ε₁ often grazes zero, so the plasmon can be many eV wide, and another zero could have counted. Its energy hasn't been tested against measurement."], "values": {"unscreened_plasma_energy_of_free_electrons_eV": 5.37, "least_unscreened_plasma_energy_over_polarisations_eV": 5.09, "polarisation_of_plasmon_and_onset": "along c", "lowest_plasmon_eV": 10.57, "interband_onset_eV": null, "reflectance_percent": {"450 nm": 78, "550 nm": 79, "633 nm": 78, "650 nm": 78}, "permittivity_at_633_nm": {"ε1": -25, "ε2": 24}, "interband_ε2": {"0.5 eV": 133, "0.75 eV": 97, "1 eV": 68, "1.25 eV": 51, "1.5 eV": 37, "2 eV": 23, "3 eV": 7.5, "5 eV": 3.3}, "plasmonic_quality_−ε1/ε2_at_633_nm": 1.0, "colour_CIELAB": {"L*": 91, "a*": -1, "b*": 0, "C*": 1}, "sunlight_absorbed_by_an_opaque_piece_percent": 20, "daylight_through_a_10_nm_film_percent": 16, "width_of_hyperbolic_range_eV": 0.0, "absorption_of_a_small_sphere_in_water_um2_per_um3": {"400 to 700 nm": 8.9, "700 to 1350 nm": 2.2}, "mean_interband_ε2_from_800_to_2500_nm": 73}, "structure": {"cell": {"a": 11.532, "c": 8.573}, "sites": [["Au", "18h", 0.1344, 0.8656, 0.0762], ["Zn", "18f", 0.3879, 0, 0], ["Zn", "18h", 0.0857, 0.9143, 0.7788], ["Sn", "3b", 0, 0, 0.5]], "relaxed_in": "r²SCAN", "starting_structure": "a calculated one from the Alexandria database"}, "ground_state": {"method": "r²SCAN", "program": "dft", "energy_above_hull_meV_per_atom": 69, "magnetic_order": "none"}, "notes_on_the_results": {"notes": ["The free electrons' plasma energy is 5.37 eV (5.1 across c and 5.9 along c). The plasmon is given for light polarised along c, where the crystal conducts best. With the transitions between bands, the lowest plasmon lies at 10.57 eV, where that polarisation's ε₁ rises through zero and ε₂, with the free electrons' part, is 1.5.", "For light polarised along c, the ε₂ of the transitions between bands is already over 1 at 0.3 eV, the lowest energy that is looked at, so no onset is given. A clear window, in which it stays under 1 just above the plasmon, is looked for only where the plasmon lies under 5 eV.", "At 633 nm, depending on the polarisation, it reflects 76% across c and 82% along c, a contrast of 6 points.", "The absorption of a small sphere of it in water has no strong, clear peak between 0.5 and 5 eV, but rises to 156 μm² per μm³ by 5 eV. The sphere's plasmon needs ε₁ near −3.5 and a small ε₂."]}, "run_times": {"this_property": ["r²SCAN single point with independent-particle optics (19 atoms, 6×6×6 k-mesh, 235 bands, k·p interpolation between the k-points): 87 s on 16 vCPUs (Intel Xeon)."]}}